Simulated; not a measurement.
{"formula": "CoP2O7", "space_group": "P-1", "property": "refractive index and optical absorption", "method": {"name": "r²SCAN+U by independent particles, moved to HSE06's gap, without excitons, local fields, phonons or spin–orbit coupling", "program": "dft", "known_error": "We have no test on magnets, and in our tests on 54 other crystals with direct gaps over 1.2 eV, it missed the refractive index measured below the gap by 3% on average."}, "notes": ["In a magnet one shift for all transitions is crude, and those within an ion's own shell, which colour many such crystals, are missing.", "The onsets share the error of HSE06's gap. In our tests on 44 magnetic insulators of 3d metals, HSE06 missed the measured gap, mostly an edge of absorption, by 0.7 eV on average, and was usually too wide.", "The remaining notes are on the crystal's structure and ground state.", "In our tests on oxides, the gap in r²SCAN with a U missed measured ones by 0.5 eV on average, and was about as often too wide as too narrow.", "r²SCAN+U can choose the wrong magnetic order, or give one to a crystal that really has none."], "structure": {"cell": {"a": 4.607, "b": 6.686, "c": 7.665, "alpha": 91.28, "beta": 92.78, "gamma": 105.55}, "sites": [["Co", "1a", 0, 0, 0], ["Co", "1h", 0.5, 0.5, 0.5], ["P", "2i", 0.0268, 0.6381, 0.2622], ["P", "2i", 0.3902, 0.7577, 0.81], ["O", "2i", 0.142, 0.3323, 0.5771], ["O", "2i", 0.1395, 0.8312, 0.1598], ["O", "2i", 0.1934, 0.5351, 0.8647], ["O", "2i", 0.2, 0.9126, 0.8205], ["O", "2i", 0.3022, 0.5563, 0.302], ["O", "2i", 0.3409, 0.21, 0.0575], ["O", "2i", 0.4559, 0.7412, 0.6183]], "relaxed_in": "r²SCAN+U (U = 2.3 eV on Co)", "starting_structure": "a calculated one from the Open Quantum Materials Database"}, "values": {"refractive_index_at_long_wavelengths": 2.17, "electronic_permittivity": 4.72, "refractive_index_at_589_nm": 2.49, "refractive_index_at_589_nm_by_polarisation": {"at 28° from b": 2.31, "at 23° from c": 2.5, "at 22° from a": 2.66}, "birefringence_at_long_wavelengths": 0.209, "birefringence_at_589_nm": 0.348, "abbe_number": null, "onset_of_direct_absorption_at_1_per_μm_eV": 2.38, "onset_above_band_gap_eV": 0.09, "onset_of_direct_absorption_at_10_per_μm_eV": 2.59, "direct_absorption_at_589_nm_per_μm": 0, "efficiency_of_an_ideal_solar_cell_0.5_μm_thick_by_direct_absorption_percent": 14.5}, "ground_state": {"method": "r²SCAN+U", "program": "dft", "energy_above_hull_meV_per_atom": 112, "magnetic_order": "antiferromagnetic"}, "notes_on_the_results": {"notes": ["Every transition is moved up by 1.08 eV, which makes the least direct gap 2.29 eV, as in HSE06. That is also its band gap.", "The transition across r²SCAN+U's least direct gap is forbidden or nearly so: its Kane energy 2|p|²/m is under 0.01 eV. No transition at that point up to 3.0 eV higher has a mean Kane energy of 1 eV.", "Some polarisation reaches 1 per μm at 2.35 eV, and at 2.54 eV all of them do, a spread of 0.20 eV. The first polarisation lies at 52° from c and the last at 32° from b, 89° apart.", "Up to 9 eV, the mean ε₂, smoothed by 0.1 eV, has peaks of 6.0 at 2.9 eV and 1.1 at 7.5 eV.", "The mean index rises by 0.6129 from 656 to 486 nm, for an Abbe number of 2.4, which doesn't count, since the crystal absorbs at or near those wavelengths.", "Sunlight (AM1.5G) offers 9.1 mA/cm² above the band gap of 2.29 eV, of which a film 500 nm thick on a mirror, with no reflection at its front, absorbs 7.9. With only the radiative loss of a perfect absorber with that gap, a film's efficiency would be 14.5%."]}, "run_times": {"this_property": ["HSE06 single point with band energies (40 atoms, 20 k-points, bands at 7 k-points, spin-polarised): 2.6 min on 16 vCPUs (AMD EPYC).", "r²SCAN+U single point with independent-particle optics (40 atoms, 96 k-points, 263 bands, k·p interpolation between the k-points, spin-polarised): 3.9 min on 16 vCPUs (AMD EPYC).", "r²SCAN+U single point with independent-particle optics (40 atoms, 96 k-points, 1 k-point for the optics, 69 empty bands, spin-polarised): 5.8 min on 16 vCPUs (AMD EPYC).", "Together these used 3.3 vCPU-hours."]}}